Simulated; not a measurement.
{"formula": "ZnFeGeO4", "space_group": "P4_122", "property": "refractive index and optical absorption", "method": {"name": "r²SCAN+U by independent particles, moved to HSE06's gap, without excitons, local fields, phonons or spin–orbit coupling", "program": "dft", "known_error": "We have no test on magnets, and in our tests on 54 other crystals with direct gaps over 1.2 eV, it missed the refractive index measured below the gap by 3% on average."}, "notes": ["In a magnet one shift for all transitions is crude, and those within an ion's own shell, which colour many such crystals, are missing.", "The onsets share the error of HSE06's gap. In our tests on 44 magnetic insulators of 3d metals, HSE06 missed the measured gap, mostly an edge of absorption, by 0.7 eV on average, and was usually too wide.", "The remaining notes are on the crystal's structure and ground state.", "In our tests on oxides, the gap in r²SCAN with a U missed measured ones by 0.5 eV on average, and was about as often too wide as too narrow.", "r²SCAN+U can choose the wrong magnetic order, or give one to a crystal that really has none."], "structure": {"cell": {"a": 6.015, "c": 8.236}, "sites": [["Zn", "4a", 0, 0.2494, 0], ["Fe", "4c", 0.2408, 0.2408, 0.375], ["Ge", "4b", 0.5, 0.2548, 0], ["O", "8d", 0.0408, 0.2731, 0.7471], ["O", "8d", 0.2725, 0.4812, 0.9813]], "relaxed_in": "r²SCAN+U (U = 2.5 eV on Fe)", "starting_structure": "a calculated one from the Open Quantum Materials Database"}, "values": {"refractive_index_at_long_wavelengths": 1.96, "electronic_permittivity": 3.83, "refractive_index_at_589_nm": 2.0, "birefringence_at_long_wavelengths": 0.007, "birefringence_at_589_nm": 0.006, "abbe_number": null, "onset_of_direct_absorption_at_1_per_μm_eV": 3.52, "onset_above_band_gap_eV": 1.48, "onset_of_direct_absorption_at_10_per_μm_eV": 5.07, "direct_absorption_at_589_nm_per_μm": 0, "efficiency_of_an_ideal_solar_cell_0.5_μm_thick_by_direct_absorption_percent": 1.7}, "ground_state": {"method": "r²SCAN+U", "program": "dft", "energy_above_hull_meV_per_atom": 28, "magnetic_order": "antiferromagnetic"}, "notes_on_the_results": {"notes": ["Every transition is moved up by 0.60 eV, which makes the least direct gap 2.18 eV, as in HSE06. The band gap in HSE06 is 2.04 eV, and without phonons nothing is absorbed between the two.", "The transition across r²SCAN+U's least direct gap, at Γ, is weak: its Kane energy 2|p|²/m is 0.03 eV, as a mean over polarisations (0.04 across c and 0.00 along c). That is summed over the 2 transitions within about 0.03 eV of the lowest. The first transition at that point whose mean Kane energy is 1 eV or more lies 2.90 eV higher.", "Direct absorption that is under 1 per μm, but can still matter in a thick piece, begins at the least direct gap of 2.18 eV.", "The polarisations' onsets lie close together: their spread, from where one reaches 1 per μm to where all do, is 0.06 eV.", "The mean index rises by 0.0338 from 656 to 486 nm, for an Abbe number of 29.6, which doesn't count, since the crystal absorbs at or near those wavelengths.", "Sunlight (AM1.5G) offers 13.7 mA/cm² above the band gap of 2.04 eV, of which a film 500 nm thick on a mirror, with no reflection at its front, absorbs 1.1 by direct transitions. With only the radiative loss of a perfect absorber with that gap, a film's efficiency would be 1.7%."]}, "run_times": {"this_property": ["HSE06 single point (28 atoms, 32 k-points, spin-polarised): 4.5 min on 16 vCPUs (Intel Xeon).", "r²SCAN+U single point with independent-particle optics (28 atoms, 180 k-points, 223 bands, k·p interpolation between the k-points, spin-polarised): 3.3 min on 16 vCPUs (Intel Xeon).", "r²SCAN+U single point with independent-particle optics (28 atoms, 180 k-points, 1 k-point for the optics, 58 empty bands, spin-polarised): 74 s on 16 vCPUs (AMD EPYC).", "Together these used 2.4 vCPU-hours."]}}